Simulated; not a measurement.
{"formula": "CuScCl4", "space_group": "C2/c", "property": "electric field gradients and quadrupole couplings", "method": {"name": "r²SCAN+rVV10", "program": "dft", "known_error": "In our tests on 74 crystals, 83 quadrupole couplings of various elements lay typically 10% from the measured ones, and within 25% four times in five, though small ones can be far off."}, "notes": ["The gradients are for atoms at rest. Vzz is the tensor's principal value of largest size. A coupling is the size of eQVzz/h, for the isotope's tabulated quadrupole moment Q (Stone, IAEA, INDC(NDS)-0833, 2021). A site's number counts its element's sites in the structure's order.", "The remaining notes are on the crystal's structure and ground state.", "r²SCAN binds monovalent Cu in halides too weakly against divalent Cu and the metal, by 0.3 to 0.5 eV for each Cu atom in our tests against measurement. So it makes the real CuCl, CuBr and CuI unstable, and halides with less Cu too stable.", "r²SCAN+rVV10 puts Cu's and Ag's filled d levels too high, so such a compound's gap is typically 1 to 2 eV too narrow, and can close."], "values": {"sites": {"Cu": {"Vzz_1e21_V_per_m2": -8.0, "asymmetry": 0.26, "Vzz_axis": "along a (towards a neighbouring Cl)", "isotope": "63Cu", "quadrupole_coupling_size_MHz": 42.6, "highest_NQR_line_MHz": 21.5}, "Sc": {"Vzz_1e21_V_per_m2": 0.41, "asymmetry": 0.63, "isotope": "45Sc", "quadrupole_coupling_size_MHz": 2.18, "highest_NQR_line_MHz": 0.448}, "Cl1": {"Vzz_1e21_V_per_m2": 9.11, "asymmetry": 0.58, "isotope": "35Cl", "quadrupole_coupling_size_MHz": 18.0, "highest_NQR_line_MHz": 9.49}, "Cl2": {"Vzz_1e21_V_per_m2": -6.72, "asymmetry": 0.19, "isotope": "35Cl", "quadrupole_coupling_size_MHz": 13.3, "highest_NQR_line_MHz": 6.68}}}, "structure": {"cell": {"a": 7.591, "b": 14.937, "c": 6.212, "beta": 127.94}, "sites": [["Cu", "4e", 0, 0.1584, 0.25], ["Sc", "4e", 0, 0.5691, 0.25], ["Cl", "8f", 0.2232, 0.3136, 0.7491], ["Cl", "8f", 0.2398, 0.4477, 0.2565]], "relaxed_in": "r²SCAN+rVV10", "starting_structure": "a calculated one from the Alexandria database"}, "ground_state": {"method": "r²SCAN+rVV10", "program": "dft", "energy_above_hull_meV_per_atom": 58, "magnetic_order": "none"}, "notes_on_the_results": {"notes": ["By Löwdin's projections, Cu's d orbitals hold 9.82 electrons, and dxy + dx²−y² − (dxz + dyz)/2 − dz² is +0.13, with z along the axis of Vzz. These counts move charge from anions to cations, so they compare only between sites with like neighbours, and to about 0.03 electron. A positive imbalance makes Vzz more positive, but uneven p orbitals, which aren't counted, often outweigh it."]}, "run_times": {"this_property": ["r²SCAN+rVV10 single point with electric field gradients (12 atoms, 144 k-points): 17 s on 16 vCPUs (Intel Xeon).", "r²SCAN+rVV10 single point (12 atoms, 144 k-points): 18 s on 16 vCPUs (Intel Xeon).", "Together these used 9.3 vCPU-minutes."]}}